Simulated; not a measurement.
{"formula": "Sc8InS4", "space_group": "I4/m", "property": "relaxed structure and formation energy", "method": {"name": "r²SCAN", "program": "dft", "known_error": "On compounds other than oxides and halides in our tests, it missed measured formation enthalpies by 0.06 eV per atom and volumes by 1.6% on average. Its competing phases and elements may have used any of our builds. Put on one zero, their energies agreed within 0.13 meV per atom in nine of ten, but about one magnetic run in fifty ended in another state."}, "notes": ["A learned potential took the relaxation's first steps, and DFT finished it. No distortion of lower symmetry was looked for, except any that an order of spins or orbitals brings, so the crystal may be unstable against one.", "The hull is built from a list of measured and predicted phases of these elements, in the same method. Most of those were relaxed by a learned potential and then loosely by DFT, which in a few left the potential's cell as it was.", "In our tests the cohesive energies of 22 transition metals missed by 0.4 eV per atom on average, and a compound carries its elements' errors in proportion.", "The states at the Fermi level are averaged over about 0.1 eV.", "A label such as Sc1 counts that element's sites, in the structure's order.", "The formation energy is relative to hcp Sc (ferromagnetic in r²SCAN, unlike the real metal; the moments lower that metal by about 40 meV per Sc atom), tetragonal In and orthorhombic S₈.", "Our list of phases has no other structure of this formula, so none was compared."], "structure": {"cell": {"a": 12.185, "c": 3.622}, "sites": [["Sc", "8h", 0.0453, 0.3461, 0], ["Sc", "8h", 0.3321, 0.3699, 0], ["In", "2a", 0, 0, 0], ["S", "8h", 0.1561, 0.6876, 0]], "relaxed_in": "r²SCAN", "before_relaxation": {"source": "a calculated one from the Alexandria database", "space_group": "I4/m", "cell": {"a": 12.207, "c": 3.624}, "sites": [["Sc", "8h", 0.0454, 0.3454, 0], ["Sc", "8h", 0.332, 0.3694, 0], ["In", "2a", 0, 0, 0], ["S", "8h", 0.156, 0.6874, 0]]}}, "values": {"formation_energy_eV_per_atom": -1.343, "energy_above_hull_meV_per_atom": 81, "cohesive_energy_eV_per_atom": 4.92, "band_gap_eV": 0.0, "states_at_fermi_level_per_eV_per_atom": 0.38, "unenhanced_sommerfeld_coefficient_mJ_per_K2_per_mol_of_atoms": 0.91, "density_g_per_cm3": 3.72, "volume_Å3_per_atom": 20.68, "magnetic_order": "none", "dimensions_of_bonding": 3, "is_polar": false, "nearest_neighbours_Å": {"Sc–S": 2.49, "Sc–In": 3.16}, "neighbours": {"Sc1": "3 S (1 at 2.49 and 2 at 2.51 Å) and 11 Sc at 3.31 to 3.62 Å", "Sc2": "3 S (2 at 2.55 and 1 at 2.62 Å), 2 In at 3.16 Å and 9 Sc at 3.51 to 3.66 Å", "In": "8 Sc at 3.16 Å and 2 In at 3.62 Å", "S": "6 Sc at 2.49 to 2.62 Å [SSc₆ octahedron, angles 83 to 101°]"}, "lowest_mixture_of_other_formulas": [{"formula": "ScS", "space_group": "P6_3/mmc", "share_of_atoms": 0.615, "formation_energy_eV_per_atom": -2.123, "structure_is_by_analogy": true}, {"formula": "Sc3In", "space_group": "P6_3/mmc", "share_of_atoms": 0.308, "formation_energy_eV_per_atom": -0.382, "structure_is_from": "the Materials Project"}, {"formula": "Sc", "share_of_atoms": 0.077}], "energy_above_that_mixture_meV_per_atom": 81}, "notes_on_the_results": {"notes": ["Through its 3 S, Sc1 shares an edge with 1 Sc, and corners with 13 Sc (Sc–S–Sc 83 to 172°). Through its 3 S, Sc2 shares edges with 3 Sc, and corners with 9 Sc (Sc–S–Sc 87 to 172°). That count leaves out In.", "No lower state came from starting with parallel or opposed spins."]}, "run_times": {"relaxation_and_ground_state": ["The learned potential PET-MAD, first guess at the structure, which DFT may not use (13 atoms): 10 s on 4 vCPUs (Intel Xeon).", "r²SCAN single point, 7 runs (13 atoms): from 10 s (135 k-points, light settings) to 24 s (135 k-points, spin-polarised, light settings) on 4 vCPUs (AMD EPYC), summing to 1.9 min.", "r²SCAN single point, 6 runs: from 10 s (13 atoms, 324 k-points) to 85 s (26 atoms, 96 k-points, spin-polarised, light settings) on 16 vCPUs (AMD EPYC), summing to 3.0 min.", "r²SCAN relaxation (13 atoms, 135 k-points, 5 steps): 12 s on 16 vCPUs (AMD EPYC).", "r²SCAN single point with band energies (13 atoms, 192 k-points, bands at 114 k-points): 14 s on 16 vCPUs (AMD EPYC).", "Together these used 63 vCPU-minutes."]}}